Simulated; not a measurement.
{"formula": "Y2NiRu3", "space_group": "R-3m", "property": "electron–phonon coupling and superconductivity", "method": {"name": "Harmonic phonons and their coupling to the electrons by linear response in r²SCAN, without spin–orbit coupling, and then the isotropic Eliashberg equations, with an assumed μ* of 0.13, the conventional value (arXiv:cond-mat/9604124), which we take at the phonons' root mean square energy", "program": "dft", "known_error": "In our tests on 39 superconductors it gave 0.3 to 5.5 times the measured transition temperature, and typically 1.3 times, on 20 its λ was typically 1.5 times the value inferred from experiment, and a few metals that hardly superconduct, or don't, got transitions of up to 12 K."}, "notes": ["The mesh of phonons stands for a supercell 13 Å wide. The electrons' smearing of 0.4 eV, with which the phonons were calculated, can hide a weak charge-density wave. For the sums over the Fermi surface, the phonons and their coupling were interpolated onto a much denser mesh.", "Our own script gets the gap at 0 K, which is Δ and not 2Δ, from the isotropic transition by Mitrović's fit, the coherence length from that gap, and the penetration depth from λ and the plasma energy, as means over directions for a crystal without defects."], "caution": "Some of these results are doubtful; see the notes after them.", "values": {"electron_phonon_coupling_lambda": 0.5, "lambda_by_the_element_that_moves": {"Y": 0.16, "Ni": 0.06, "Ru": 0.28}, "three_lowest_branches_share_of_lambda_percent": 28, "most_strongly_coupled_share_of_the_zone_that_gives_half_of_lambda_percent": 40, "superconducting_temperature_K": 1.1, "superconducting_temperature_at_other_mu_star_K": {"0.10": 1.9, "0.16": 0.55}, "superconducting_temperature_anisotropic_K": 2.1, "superconducting_temperature_by_mcmillans_formula_K": 1.2, "superconducting_temperature_by_allen_and_dynes_formula_K": 1.2, "superconducting_gap_meV": 0.17, "gap_spread_percent": 150, "london_penetration_depth_nm": 70, "coherence_length_nm": 350, "sommerfeld_coefficient_with_phonon_enhancement_mJ_per_K2_per_mol_of_formula_units": 9.0, "states_of_both_spins_at_fermi_level_per_eV_per_atom": 0.43, "plasma_energy_eV": 3.4, "root_mean_square_fermi_speed_1e6_m_per_s": 0.42, "coupling_weighted_logarithmic_mean_phonon_energy_meV": 15, "coupling_weighted_root_mean_square_phonon_energy_meV": 16, "lambda_times_mean_square_phonon_energy_meV2": 130, "phonon_energy_below_which_half_of_lambda_lies_meV": 15, "highest_phonon_energy_meV": 32}, "structure": {"cell": {"a": 5.214, "c": 12.998}, "sites": [["Y", "6c", 0, 0, 0.377], ["Ni", "3a", 0, 0, 0], ["Ru", "9d", 0.5, 0, 0.5]], "relaxed_in": "r²SCAN", "starting_structure": "a calculated one from the Materials Project"}, "ground_state": {"method": "r²SCAN", "program": "dft", "energy_above_hull_meV_per_atom": 0, "magnetic_order": "none"}, "notes_on_the_results": {"notes": ["The density of states is averaged over much less than 0.1 eV, and a mean over that range differs from it.", "The anisotropic transition temperature is from equations that let the gap vary over the Fermi surface, and follow the density of states away from the Fermi level. At a quarter of that temperature, the middle 90% of the states at the Fermi level have gaps of 0.06 to 0.42 meV, a spread of 150% of their mean.", "With an eighth of the points on the mesh for the Fermi surface, λ comes out within 1%, and the transition within 0.1 K. The full mesh's density of states is within 3% of the converged one. The phonons' own mesh wasn't refined. At q = (0, 0, 1.5) and q = (0.5, 0, 0.5) in the reciprocal axes of the cell that is given, where a distortion would double the primitive cell, the phonons are merely interpolated, so an instability there could be missed.", "A run warned that the anisotropic equations gave gaps of both signs. An assumed μ* can then stand for too little repulsion, so their transition temperature may be too high."]}, "run_times": {"this_property": ["r²SCAN single point, 2 runs (6 atoms): 6 s (108 k-points) and 13 s (1,024 k-points) on 4 vCPUs (Intel Xeon).", "r²SCAN relaxation (6 atoms, 7×7×7 k-mesh, 2 steps): 11 s on 4 vCPUs (Intel Xeon).", "r²SCAN DFPT electron–phonon coupling with its ground state, Boltzmann resistivity and Eliashberg equations (6 atoms, 432 k-points, 16-point q-mesh, 8,192-point fine k- and q-mesh): 19 min on 60 vCPUs (Intel Xeon).", "Together these used 19 vCPU-hours."]}}